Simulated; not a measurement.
{"material": "amorphous SiO₂/largely crystalline HfO₂ with an oxide layer of 75% Lu and 25% Ca", "family": "dipole layers between amorphous silica and largely crystalline hafnia", "design": {"dopant": "Ca", "codopant": "Lu", "share": 75}, "added_cations_1e14_per_cm2": {"Ca": 1.81, "Lu": 5.44}, "method": "Learned potentials made this structure. NEP89 quenched the two films, and PET-MAD relaxed them, and then, with every mass set to 25 u, melted the middle of the stack at 5000 K, held it at 3200 K for 4.5 ps, cooled it to 1400 K in 9 ps and then to 100 K, and relaxed it. r²SCAN at 500 eV (PAW, Γ point, dipole correction) then relaxed it for up to 12 steps, towards 0.12 eV/Å. Atoms tagged 0 stayed where the potentials put them, and those tagged 2 moved as one body. The undoped stacks' and crystalline oxides' values were calculated beforehand in the DFT code, with the same PAW files. A threshold shift is the vacuum step of a blank, which is the same stack with a layer of HfO₂, less this stack's.", "check_against_measurements": "This method missed its check: for six elements, differences between mean shifts were 0.32 V off, where 0.25 was allowed and predicting no change gives 0.44. That supports a large change's direction, and not its size. The other quantities are unchecked. No measured shift was compared for Ca. No measured shift was compared for Lu.", "limits": "There is no silicon channel, gate metal or fixed charge, and the layer was put at the interface by hand. The potentials have no explicit long-range electrostatics. PET-MAD's energies favour large dipoles more than r²SCAN's do, so it probably exaggerates differences between layers. The slab's free faces can set its gap. The melt's height is fixed by an assumed volume for each oxide, which the added thickness mostly repeats.", "note": "This is one small glass. Its step scatters from glass to glass by 0.6 to 1.2 V, depending on the layer, so only the mean of many is a prediction. A state's shares are as the DFT code divides it among the atoms, and another division would give other shares.", "zero_of_the_shifts": "The blank only adds HfO₂ to HfO₂, which should shift nothing, yet its vacuum step lies 0.26 ± 0.05 V from that of the stack with no layer, for an unknown cause. So the zero of these shifts is unsure by about that much, and those from the blank were mostly more negative than the measured ones.", "threshold_shift_of_all_cells_V": {"mean": -0.442, "standard_error": 0.078, "cells": 128, "mean_from_the_stack_with_no_layer": -0.178}, "r2SCAN": {"vacuum_step_hafnia_less_silica_eV": -1.078, "slab_gap_eV": 3.805, "highest_filled_state_shares": {"Si": 0.01, "O": 0.8, "Hf": 0.01, "Lu": 0.17, "Ca": 0.0}, "lowest_empty_state_shares": {"Si": 0.0, "O": 0.42, "Hf": 0.58, "Lu": 0.0, "Ca": 0.0}, "threshold_shift_V": -0.943, "largest_force_left_eV_per_angstrom": 0.068, "dopants": {"Ca": {"effective_coordination_number": 5.33, "oxygen_bond_angstrom": 2.359, "share_of_its_oxygens_on_Si": 0.33, "share_of_its_oxygens_on_Hf": 0.67}, "Lu": {"effective_coordination_number": 4.92, "oxygen_bond_angstrom": 2.183, "share_of_its_oxygens_on_Si": 0.43, "share_of_its_oxygens_on_Hf": 0.61}}, "Si_O_Si_bridges": 42, "oxygens_on_one_Si": 12, "O_O_bonds": 0}, "structure_from_the_learned_potentials": {"cell_angstrom": [10.5, 10.5, 29.0], "elements": "Si O O Si O O Si O O O O O O O O O O O Si Si O Si O O O O Si Si O O Si O O Si Si O Si O Si Si O O O O Si Si O O O O O O O Si Si O O O Si Si Si O O Si O O O Si O O O Si O Hf Hf O Hf O O O Hf O O Hf O O O O O O Hf Hf Hf O O O O Hf O Hf Hf O O Hf Hf O O Hf O Hf Hf O Hf O Hf O Hf O O O O O Hf O O Hf O O O Hf O O O O O O O O O O O Hf O Hf O Lu O Lu Lu O O Lu O O O Ca O Lu Ca O O O Lu", "tags": "1101100101110010011011110110010001000101000001111001001000110110100010101112221221122122211212112222111212211222211211112211221211212112212211121111111111111111111", "positions_angstrom": [[4.259, 3.318, 14.015], [3.356, 6.624, 9.879], [6.627, 9.704, 5.43], [8.629, 3.428, 11.257], [9.723, 10.415, 14.982], [6.718, 4.893, 7.624], [4.509, 2.993, 8.337], [5.88, 2.913, 9.15], [7.6, 8.615, 7.721], [8.474, 3.977, 12.723], [5.293, 2.021, 13.75], [7.898, 10.289, 9.911], [5.556, 5.339, 5.286], [1.045, 4.351, 5.947], [4.276, 9.851, 9.925], [8.348, 3.036, 8.287], [1.243, 9.675, 5.561], [7.536, 4.329, 10.362], [1.918, 6.646, 10.723], [0.204, 8.68, 6.337], [3.979, 7.21, 14.781], [9.0, 0.266, 11.03], [4.075, 9.994, 13.934], [1.261, 8.13, 10.334], [4.457, 6.346, 7.406], [5.888, 10.44, 12.019], [5.374, 9.232, 11.012], [7.862, 9.688, 6.506], [9.864, 2.401, 6.25], [1.152, 5.361, 10.132], [4.021, 10.445, 8.446], [7.293, 3.114, 5.838], [2.915, 6.08, 5.313], [0.9, 3.764, 9.814], [3.371, 5.82, 8.469], [4.822, 3.277, 6.757], [7.117, 3.914, 8.867], [9.146, 8.039, 9.752], [1.555, 5.878, 6.203], [5.402, 0.365, 13.55], [3.652, 4.265, 8.886], [3.831, 10.454, 5.326], [1.917, 5.953, 7.784], [3.85, 1.557, 8.536], [6.113, 4.17, 6.285], [2.202, 2.344, 12.17], [6.442, 8.296, 10.196], [2.877, 0.91, 11.953], [5.05, 10.364, 17.1], [1.891, 1.73, 6.179], [5.171, 9.845, 7.465], [1.905, 2.888, 10.675], [8.015, 0.734, 6.995], [0.844, 2.901, 6.683], [9.889, 9.384, 13.785], [9.223, 9.119, 5.828], [2.683, 10.059, 7.611], [0.941, 3.118, 8.297], [0.043, 8.867, 9.534], [7.741, 8.772, 9.343], [2.395, 0.167, 6.124], [2.187, 6.769, 12.29], [0.975, 2.281, 13.196], [8.362, 2.306, 6.816], [10.416, 10.351, 10.234], [4.749, 7.971, 5.407], [0.517, 7.113, 5.945], [4.431, 6.442, 5.792], [4.475, 8.268, 11.904], [0.293, 8.938, 7.944], [9.95, 3.629, 10.413], [5.069, 9.499, 5.866], [0.705, 6.635, 16.289], [8.209, 1.888, 19.775], [0.409, 6.478, 18.216], [3.676, 9.065, 21.894], [4.794, 7.317, 22.183], [6.159, 0.314, 23.655], [1.606, 4.805, 18.611], [3.675, 5.57, 21.895], [4.792, 0.316, 22.18], [2.85, 9.212, 16.247], [3.342, 3.469, 12.69], [7.457, 9.059, 23.284], [3.676, 2.068, 21.893], [9.854, 7.232, 20.043], [8.927, 5.563, 21.895], [6.203, 2.06, 21.697], [8.601, 0.31, 23.706], [9.366, 0.231, 20.118], [2.239, 3.441, 16.98], [2.209, 9.064, 23.288], [3.394, 5.588, 19.387], [3.352, 3.818, 23.707], [1.024, 9.142, 13.541], [6.647, 4.793, 18.598], [8.601, 3.808, 23.705], [4.791, 3.818, 22.181], [8.606, 7.312, 23.712], [7.454, 2.059, 23.281], [8.635, 7.178, 15.915], [0.332, 3.642, 16.378], [3.97, 4.873, 17.618], [2.206, 2.066, 23.283], [5.3, 3.225, 18.328], [0.91, 3.816, 23.657], [8.928, 9.059, 21.894], [5.616, 8.815, 18.833], [8.527, 2.347, 15.349], [10.045, 7.311, 22.186], [10.041, 3.811, 22.182], [0.957, 9.055, 21.704], [7.456, 5.56, 23.284], [4.921, 7.722, 17.426], [8.826, 8.919, 19.269], [3.358, 7.318, 23.714], [2.97, 0.287, 17.533], [9.075, 5.661, 18.066], [7.249, 7.601, 19.564], [6.38, 1.749, 19.045], [6.205, 9.058, 21.7], [6.164, 7.312, 23.657], [4.946, 8.892, 15.635], [8.877, 3.784, 20.089], [6.16, 3.814, 23.655], [2.206, 5.566, 23.287], [4.399, 7.374, 20.08], [0.953, 2.06, 21.699], [8.787, 1.858, 17.927], [2.498, 8.929, 20.064], [6.204, 5.561, 21.699], [2.04, 7.258, 19.164], [0.954, 5.56, 21.701], [4.118, 10.041, 19.55], [7.332, 9.834, 18.303], [3.352, 0.317, 23.705], [8.926, 2.059, 21.891], [6.258, 2.98, 16.536], [0.915, 7.311, 23.662], [0.91, 0.316, 23.656], [1.735, 1.46, 16.484], [7.935, 5.644, 19.768], [1.61, 10.078, 18.826], [10.042, 0.31, 22.182], [9.395, 7.9, 14.261], [0.118, 1.826, 15.044], [9.129, 9.898, 12.406], [8.824, 3.775, 17.015], [7.275, 3.64, 14.326], [6.809, 7.805, 15.721], [6.383, 10.392, 14.763], [1.918, 7.79, 15.054], [5.298, 4.582, 14.054], [3.513, 2.237, 18.088], [7.948, 5.274, 15.586], [5.506, 5.819, 16.192], [8.548, 1.777, 11.334], [7.143, 0.955, 16.667], [4.295, 6.202, 12.725], [4.455, 4.033, 20.093], [3.336, 3.389, 15.315], [9.521, 8.198, 17.553], [2.64, 9.432, 12.211]]}, "structure_after_r2SCAN": {"cell_angstrom": [10.5, 10.5, 29.0], "elements": "Si O O Si O O Si O O O O O O O O O O O Si Si O Si O O O O Si Si O O Si O O Si Si O Si O Si Si O O O O Si Si O O O O O O O Si Si O O O Si Si Si O O Si O O O Si O O O Si O Hf Hf O Hf O O O Hf O O Hf O O O O O O Hf Hf Hf O O O O Hf O Hf Hf O O Hf Hf O O Hf O Hf Hf O Hf O Hf O Hf O O O O O Hf O O Hf O O O Hf O O O O O O O O O O O Hf O Hf O Lu O Lu Lu O O Lu O O O Ca O Lu Ca O O O Lu", "tags": "1101100101110010011011110110010001000101000001111001001000110110100010101112221221122122211212112222111212211222211211112211221211212112212211121111111111111111111", "positions_angstrom": [[4.139, 3.09, 13.938], [3.323, 6.599, 9.888], [6.627, 9.704, 5.43], [8.604, 3.395, 11.246], [9.557, 10.084, 14.963], [6.718, 4.893, 7.624], [4.509, 2.993, 8.337], [5.882, 2.912, 9.144], [7.6, 8.615, 7.721], [8.436, 3.938, 12.71], [5.178, 1.797, 13.675], [7.845, 10.248, 9.894], [5.556, 5.339, 5.286], [1.045, 4.351, 5.947], [4.252, 9.768, 9.883], [8.348, 3.036, 8.287], [1.243, 9.675, 5.561], [7.528, 4.329, 10.358], [1.878, 6.593, 10.718], [0.204, 8.68, 6.337], [3.893, 6.925, 14.646], [8.947, 0.223, 11.01], [3.951, 9.81, 13.863], [1.221, 8.074, 10.327], [4.457, 6.346, 7.406], [5.829, 10.282, 11.973], [5.314, 9.092, 10.957], [7.862, 9.688, 6.506], [9.864, 2.401, 6.25], [1.138, 5.307, 10.124], [4.021, 10.445, 8.446], [7.293, 3.114, 5.838], [2.915, 6.08, 5.313], [0.869, 3.72, 9.811], [3.371, 5.82, 8.469], [4.822, 3.277, 6.757], [7.117, 3.914, 8.867], [9.124, 8.001, 9.742], [1.555, 5.878, 6.203], [5.301, 0.147, 13.492], [3.652, 4.265, 8.886], [3.831, 10.454, 5.326], [1.917, 5.953, 7.784], [3.85, 1.557, 8.536], [6.113, 4.17, 6.285], [2.085, 2.158, 12.087], [6.416, 8.198, 10.142], [2.786, 0.747, 11.832], [4.871, 10.058, 16.974], [1.891, 1.73, 6.179], [5.171, 9.845, 7.465], [1.849, 2.781, 10.617], [8.015, 0.734, 6.995], [0.844, 2.901, 6.683], [9.748, 9.145, 13.695], [9.223, 9.119, 5.828], [2.683, 10.059, 7.611], [0.941, 3.118, 8.297], [0.013, 8.838, 9.529], [7.716, 8.73, 9.339], [2.395, 0.167, 6.124], [2.136, 6.68, 12.292], [0.824, 2.035, 13.062], [8.362, 2.306, 6.816], [10.367, 10.32, 10.218], [4.749, 7.971, 5.407], [0.517, 7.113, 5.945], [4.431, 6.442, 5.792], [4.42, 8.117, 11.835], [0.293, 8.938, 7.944], [9.919, 3.604, 10.403], [5.069, 9.499, 5.866], [0.535, 6.315, 16.088], [8.076, 1.476, 19.58], [0.24, 6.107, 18.014], [3.418, 8.636, 21.725], [4.535, 6.888, 22.014], [5.9, -0.115, 23.486], [1.418, 4.437, 18.449], [3.416, 5.141, 21.725], [4.533, -0.114, 22.011], [2.694, 8.862, 16.075], [3.21, 3.267, 12.635], [7.198, 8.63, 23.114], [3.418, 1.639, 21.723], [9.649, 6.82, 19.879], [8.668, 5.134, 21.726], [5.944, 1.631, 21.528], [8.343, -0.12, 23.536], [9.211, -0.189, 19.953], [2.078, 3.088, 16.862], [1.95, 8.635, 23.118], [3.186, 5.196, 19.268], [3.094, 3.388, 23.538], [0.881, 8.941, 13.452], [6.469, 4.446, 18.449], [8.342, 3.379, 23.535], [4.532, 3.389, 22.011], [8.347, 6.882, 23.542], [7.195, 1.63, 23.112], [8.499, 6.866, 15.694], [0.167, 3.299, 16.242], [3.805, 4.534, 17.501], [1.947, 1.637, 23.114], [5.134, 2.869, 18.178], [0.651, 3.387, 23.487], [8.669, 8.63, 21.725], [5.441, 8.438, 18.756], [8.361, 2.03, 15.172], [9.787, 6.882, 22.017], [9.783, 3.382, 22.012], [0.698, 8.625, 21.534], [7.198, 5.131, 23.114], [4.783, 7.409, 17.29], [8.642, 8.514, 19.103], [3.099, 6.889, 23.544], [2.793, -0.067, 17.369], [8.929, 5.269, 17.933], [7.065, 7.202, 19.417], [6.25, 1.403, 18.853], [5.946, 8.628, 21.53], [5.906, 6.882, 23.488], [4.81, 8.591, 15.524], [8.708, 3.371, 19.918], [5.901, 3.385, 23.486], [1.947, 5.137, 23.117], [4.194, 6.959, 19.919], [0.694, 1.63, 21.53], [8.674, 1.475, 17.75], [2.259, 8.559, 19.892], [5.945, 5.132, 21.529], [1.836, 6.886, 18.998], [0.695, 5.131, 21.532], [3.918, 9.654, 19.444], [7.14, 9.482, 18.22], [3.093, -0.112, 23.536], [8.667, 1.63, 21.722], [6.11, 2.661, 16.392], [0.656, 6.882, 23.493], [0.652, -0.113, 23.487], [1.6, 1.125, 16.302], [7.779, 5.26, 19.61], [1.412, 9.711, 18.647], [9.783, -0.119, 22.012], [9.217, 7.634, 14.028], [-0.042, 1.511, 14.909], [9.031, 9.814, 12.356], [8.648, 3.418, 16.874], [7.133, 3.351, 14.177], [6.68, 7.513, 15.58], [6.27, 10.107, 14.67], [1.794, 7.422, 14.829], [5.174, 4.349, 13.956], [3.346, 1.874, 17.946], [7.791, 4.969, 15.46], [5.39, 5.506, 16.117], [8.501, 1.742, 11.3], [6.976, 0.62, 16.554], [4.283, 6.026, 12.623], [4.246, 3.619, 19.936], [3.214, 3.119, 15.229], [9.316, 7.814, 17.38], [2.565, 9.286, 12.196]]}, "run_times": ["melt and quench of 2 cells with the learned potential PET-MAD, 64 runs (163 atoms): 2,431 to 6,362 s each on 4 vCPUs (AMD EPYC, Intel Xeon).", "r²SCAN relaxation, 128 runs (163 atoms): 152 to 1,458 s each on 16 vCPUs (AMD EPYC, Intel Xeon).", "HSE06 single point, 4 runs (163 atoms): 861 to 1,273 s each on 16 vCPUs (AMD EPYC, Intel Xeon)."]}